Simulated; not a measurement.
{"material": "amorphous SiO₂/largely crystalline HfO₂ with an oxide layer of 50% Dy and 50% Li", "family": "dipole layers between amorphous silica and largely crystalline hafnia", "design": {"dopant": "Li", "codopant": "Dy", "share": 50}, "added_cations_1e14_per_cm2": {"Dy": 3.63, "Li": 3.63}, "method": "Learned potentials made this structure. NEP89 quenched the two films, and PET-MAD relaxed them, and then, with every mass set to 25 u, melted the middle of the stack at 5000 K, held it at 3200 K for 4.5 ps, cooled it to 1400 K in 9 ps and then to 100 K, and relaxed it. r²SCAN in our DFT code at 500 eV (PAW, Γ point, dipole correction) then relaxed it for up to 12 steps, towards 0.12 eV/Å. Atoms tagged 0 stayed where the potentials put them, and those tagged 2 moved as one body. The undoped stacks' and crystalline oxides' values were calculated beforehand in our DFT code, with the same PAW files. A threshold shift is the vacuum step of a blank, which is the same stack with a layer of HfO₂, less this stack's. The learned potential is poor for open 4f shells, so it melted Y in place of Dy, and only the DFT relaxation tells the two apart. There Dy is trivalent, with its 4f electrons held in the core, so their levels are left out of the gap.", "check_against_measurements": "This method missed its check: for six elements, differences between mean shifts were 0.32 V off, where 0.25 was allowed and predicting no change gives 0.44. That supports a large change's direction, and not its size. The other quantities are unchecked. Measured with Dy alone, in other stacks: about −0.25 V from a 1 nm cap, of which an unknown share reached the interface (Van Elshocht et al., Journal of Vacuum Science and Technology B 27, 209, 2009). No measured shift was compared for Li.", "limits": "There is no silicon channel, gate metal or fixed charge, and the layer was put at the interface by hand. The potentials have no explicit long-range electrostatics. PET-MAD's energies favour large dipoles more than r²SCAN's do, so it probably exaggerates differences between layers. The slab's free faces can set its gap. The melt's height is fixed by an assumed volume for each oxide, which the added thickness mostly repeats.", "note": "This is one small glass. Its step scatters from glass to glass by 0.6 to 1.2 V, depending on the layer, so only the mean of many is a prediction. A state's shares are as our DFT code divides it among the atoms, and another division would give other shares.", "caution": "Some of these results are doubtful; see the notes after them.", "zero_of_the_shifts": "The blank only adds HfO₂ to HfO₂, which should shift nothing, yet its vacuum step lies 0.26 ± 0.05 V from that of the stack with no layer, for an unknown cause. So the zero of these shifts is unsure by about that much, and those from the blank were mostly more negative than the measured ones.", "threshold_shift_of_all_cells_V": {"mean": -0.614, "standard_error": 0.071, "cells": 128, "mean_from_the_stack_with_no_layer": -0.349}, "r2SCAN": {"vacuum_step_hafnia_less_silica_eV": -1.704, "slab_gap_eV": 3.743, "highest_filled_state_shares": {"O": 0.95, "Si": 0.03, "Hf": 0.0, "Dy": 0.01, "Li": 0.0}, "lowest_empty_state_shares": {"O": 0.39, "Si": 0.0, "Hf": 0.61, "Dy": 0.0, "Li": 0.0}, "threshold_shift_V": 0.705, "largest_force_left_eV_per_angstrom": 0.092, "dopants": {"Dy": {"effective_coordination_number": 4.66, "oxygen_bond_angstrom": 2.235, "share_of_its_oxygens_on_Si": 0.72, "share_of_its_oxygens_on_Hf": 0.44}, "Li": {"effective_coordination_number": 3.35, "oxygen_bond_angstrom": 1.982, "share_of_its_oxygens_on_Si": 0.64, "share_of_its_oxygens_on_Hf": 0.43}}, "Si_O_Si_bridges": 41, "oxygens_on_one_Si": 14, "O_O_bonds": 0}, "structure_from_the_learned_potentials": {"cell_angstrom": [10.5, 10.5, 28.0], "elements": "O O Si Si Si Si O Si O O O Si O O O O O O O O Si Si Si Si O O O O O O O Si O O O O O O Si O Si O O O Si Si Si Si O O Si Si Si O O O Si O O O O O O Si Si Si O O O O O O Hf O O O Hf O Hf O O Hf Hf O Hf O O O O Hf O Hf Hf O O O O O O O O O O O O O O O O Hf O O Hf Hf O Hf O O O O Hf Hf Hf O Hf Hf Hf Hf O O O O O O Hf O O O O Hf Hf O O Hf Dy Li Dy Dy O O O O O Li O Li O Li Dy O", "tags": "0100001111100111010100100100001000100110110110111110111110110001001100001121112222212221222111221122212121111112122221121212122112112221121121211111111111111111", "positions_angstrom": [[1.488, 1.186, 6.857], [8.709, 2.299, 10.423], [5.208, 3.607, 6.201], [2.001, 6.512, 8.422], [0.108, 1.765, 7.552], [2.524, 10.424, 6.631], [10.392, 0.65, 11.615], [9.024, 10.281, 12.114], [0.156, 5.089, 13.46], [5.942, 1.416, 11.941], [4.427, 5.127, 9.816], [10.142, 4.735, 7.851], [2.964, 9.984, 8.15], [9.633, 8.079, 9.7], [3.816, 1.176, 10.276], [5.734, 2.841, 19.078], [0.076, 7.246, 5.058], [4.897, 9.434, 9.902], [6.92, 10.474, 6.07], [6.342, 8.935, 12.296], [5.449, 0.636, 6.404], [6.545, 5.991, 6.343], [7.327, 4.338, 14.672], [3.738, 6.014, 6.066], [5.057, 3.62, 7.818], [6.679, 3.949, 9.891], [7.717, 6.801, 5.587], [5.443, 2.107, 5.724], [2.614, 6.814, 5.234], [1.752, 9.341, 5.699], [2.455, 6.984, 9.904], [5.653, 4.68, 8.881], [9.348, 0.839, 7.042], [1.266, 7.563, 7.426], [4.71, 7.221, 11.24], [9.539, 5.99, 7.031], [3.376, 6.123, 7.651], [2.098, 8.318, 12.744], [8.216, 3.812, 10.254], [9.103, 8.836, 6.172], [3.327, 8.992, 13.479], [0.377, 1.722, 9.164], [10.342, 3.314, 7.071], [8.197, 0.67, 13.184], [6.841, 1.584, 13.316], [9.23, 7.217, 5.987], [4.329, 1.131, 11.899], [5.721, 8.436, 10.909], [2.917, 5.303, 12.0], [9.063, 4.545, 9.05], [10.286, 1.962, 10.668], [4.172, 0.146, 9.029], [3.629, 6.109, 10.851], [9.495, 8.841, 12.635], [8.664, 4.627, 11.58], [7.495, 5.921, 14.19], [10.294, 4.754, 11.941], [7.96, 9.428, 8.267], [0.464, 3.291, 11.394], [8.233, 10.145, 10.704], [6.523, 4.466, 5.775], [3.907, 4.44, 5.638], [3.986, 0.092, 5.884], [8.252, 8.871, 9.715], [1.427, 7.761, 5.809], [8.323, 10.082, 6.84], [5.869, 4.075, 15.476], [7.298, 3.161, 13.531], [5.176, 6.732, 5.876], [1.083, 5.178, 8.462], [6.45, 5.825, 7.994], [5.37, 0.556, 8.023], [7.469, 1.553, 18.782], [4.174, 5.884, 17.102], [7.429, 4.254, 21.12], [4.332, 0.773, 16.996], [5.536, 9.679, 17.442], [9.186, 5.539, 19.283], [7.43, 8.035, 22.499], [0.434, 6.789, 20.918], [3.93, 4.26, 21.13], [5.68, 5.371, 21.403], [3.928, 8.038, 22.505], [8.934, 8.055, 18.659], [5.68, 0.127, 21.412], [0.43, 4.259, 21.129], [9.179, 1.489, 22.892], [7.418, 2.957, 17.322], [2.178, 1.494, 22.899], [3.929, 2.79, 22.523], [5.68, 1.491, 22.89], [0.283, 6.913, 18.707], [7.394, 6.86, 18.872], [0.717, 3.333, 17.638], [2.18, 9.186, 22.936], [2.179, 3.939, 22.942], [3.755, 3.359, 17.522], [3.908, 10.203, 12.579], [9.176, 3.935, 22.941], [0.432, 9.513, 21.119], [3.922, 1.541, 20.936], [5.729, 8.31, 16.031], [2.178, 6.744, 22.883], [4.43, 7.795, 13.879], [7.428, 1.537, 20.934], [2.515, 3.733, 15.138], [8.765, 4.266, 15.527], [5.605, 5.577, 19.286], [7.408, 5.548, 17.402], [5.764, 4.248, 17.576], [8.84, 8.312, 15.635], [3.918, 6.789, 20.919], [9.357, 9.469, 17.212], [0.431, 8.036, 22.504], [5.682, 9.182, 22.931], [2.18, 0.132, 21.417], [7.43, 9.509, 21.113], [3.581, 8.519, 17.631], [7.43, 10.455, 17.369], [3.928, 9.514, 21.12], [3.692, 7.563, 15.749], [0.429, 2.79, 22.524], [4.043, 1.714, 18.763], [9.181, 6.739, 22.871], [0.338, 1.566, 18.686], [9.18, 5.37, 21.403], [2.179, 5.376, 21.408], [4.047, 6.956, 18.823], [5.599, 0.328, 19.274], [5.683, 3.936, 22.942], [5.831, 8.127, 18.827], [2.208, 0.833, 19.18], [5.678, 6.742, 22.87], [0.431, 1.541, 20.937], [7.429, 2.788, 22.52], [2.164, 6.015, 19.06], [0.142, 0.501, 17.022], [9.178, 9.18, 22.929], [0.157, 6.01, 11.041], [9.141, 4.165, 17.593], [9.181, 0.126, 21.412], [0.035, 5.724, 17.057], [7.428, 6.783, 20.916], [2.183, 4.645, 16.764], [0.64, 8.041, 11.304], [9.007, 6.359, 10.123], [6.849, 8.093, 14.154], [4.203, 2.313, 15.066], [3.623, 2.242, 12.832], [5.934, 1.122, 14.552], [2.905, 9.351, 15.056], [9.222, 0.267, 19.254], [7.039, 7.836, 10.091], [1.937, 9.762, 16.876], [9.158, 2.752, 19.051], [2.165, 5.308, 13.783], [2.102, 6.349, 15.536], [2.58, 3.483, 11.916], [9.746, 6.298, 15.035], [0.672, 8.471, 17.622]]}, "structure_after_r2SCAN": {"cell_angstrom": [10.5, 10.5, 28.0], "elements": "O O Si Si Si Si O Si O O O Si O O O O O O O O Si Si Si Si O O O O O O O Si O O O O O O Si O Si O O O Si Si Si Si O O Si Si Si O O O Si O O O O O O Si Si Si O O O O O O Hf O O O Hf O Hf O O Hf Hf O Hf O O O O Hf O Hf Hf O O O O O O O O O O O O O O O O Hf O O Hf Hf O Hf O O O O Hf Hf Hf O Hf Hf Hf Hf O O O O O O Hf O O O O Hf Hf O O Hf Dy Li Dy Dy O O O O O Li O Li O Li Dy O", "tags": "0100001111100111010100100100001000100110110110111110111110110001001100001121112222212221222111221122212121111112122221121212122112112221121121211111111111111111", "positions_angstrom": [[1.488, 1.186, 6.857], [8.688, 2.295, 10.411], [5.208, 3.607, 6.201], [2.001, 6.512, 8.422], [0.108, 1.765, 7.552], [2.524, 10.424, 6.631], [10.372, 0.668, 11.62], [9.014, 10.284, 12.113], [0.088, 5.124, 13.42], [5.92, 1.413, 11.87], [4.43, 5.138, 9.818], [10.142, 4.735, 7.851], [2.964, 9.984, 8.15], [9.586, 8.048, 9.662], [3.794, 1.201, 10.236], [5.547, 2.893, 18.943], [0.076, 7.246, 5.058], [4.866, 9.434, 9.901], [6.92, 10.474, 6.07], [6.31, 8.976, 12.274], [5.449, 0.636, 6.404], [6.545, 5.991, 6.343], [7.184, 4.371, 14.558], [3.738, 6.014, 6.066], [5.057, 3.62, 7.818], [6.665, 3.935, 9.887], [7.717, 6.801, 5.587], [5.443, 2.107, 5.724], [2.614, 6.814, 5.234], [1.752, 9.341, 5.699], [2.452, 6.99, 9.899], [5.653, 4.68, 8.881], [9.348, 0.839, 7.042], [1.266, 7.563, 7.426], [4.694, 7.227, 11.246], [9.539, 5.99, 7.031], [3.376, 6.123, 7.651], [2.072, 8.356, 12.646], [8.199, 3.807, 10.238], [9.103, 8.836, 6.172], [3.262, 9.054, 13.4], [0.369, 1.714, 9.166], [10.342, 3.314, 7.071], [8.158, 0.691, 13.151], [6.787, 1.586, 13.259], [9.23, 7.217, 5.987], [4.307, 1.165, 11.838], [5.694, 8.446, 10.902], [2.885, 5.309, 11.973], [9.054, 4.535, 9.041], [10.263, 1.966, 10.659], [4.172, 0.146, 9.029], [3.619, 6.118, 10.84], [9.518, 8.847, 12.62], [8.638, 4.636, 11.556], [7.343, 5.949, 14.075], [10.263, 4.766, 11.903], [7.96, 9.428, 8.267], [0.44, 3.303, 11.378], [8.234, 10.131, 10.7], [6.523, 4.466, 5.775], [3.907, 4.44, 5.638], [3.986, 0.092, 5.884], [8.222, 8.863, 9.708], [1.427, 7.761, 5.809], [8.323, 10.082, 6.84], [5.718, 4.11, 15.344], [7.215, 3.176, 13.443], [5.176, 6.732, 5.876], [1.083, 5.178, 8.462], [6.45, 5.825, 7.994], [5.37, 0.556, 8.023], [7.269, 1.611, 18.642], [3.999, 5.934, 16.976], [7.218, 4.318, 20.98], [4.143, 0.842, 16.864], [5.334, 9.729, 17.336], [8.976, 5.604, 19.148], [7.219, 8.099, 22.359], [0.223, 6.852, 20.777], [3.718, 4.324, 20.989], [5.469, 5.435, 21.263], [3.716, 8.102, 22.365], [8.736, 8.115, 18.534], [5.469, 0.191, 21.272], [0.218, 4.323, 20.989], [8.968, 1.553, 22.752], [7.235, 3.011, 17.194], [1.967, 1.558, 22.759], [3.718, 2.854, 22.383], [5.468, 1.555, 22.749], [0.083, 6.975, 18.569], [7.19, 6.929, 18.731], [0.525, 3.391, 17.513], [1.968, 9.25, 22.796], [1.968, 4.003, 22.802], [3.562, 3.434, 17.433], [3.869, 10.25, 12.519], [8.965, 3.998, 22.801], [0.221, 9.577, 20.979], [3.711, 1.605, 20.796], [5.568, 8.312, 15.989], [1.967, 6.808, 22.742], [4.341, 7.847, 13.825], [7.217, 1.6, 20.794], [2.39, 3.774, 15.035], [8.612, 4.33, 15.423], [5.413, 5.633, 19.152], [7.211, 5.609, 17.268], [5.581, 4.305, 17.452], [8.64, 8.341, 15.544], [3.706, 6.853, 20.779], [9.153, 9.53, 17.096], [0.22, 8.1, 22.364], [5.47, 9.246, 22.791], [1.968, 0.196, 21.277], [7.218, 9.573, 20.973], [3.373, 8.567, 17.516], [7.224, 10.501, 17.254], [3.717, 9.577, 20.979], [3.519, 7.603, 15.651], [0.218, 2.853, 22.384], [3.839, 1.777, 18.632], [8.97, 6.803, 22.731], [0.139, 1.624, 18.543], [8.968, 5.434, 21.263], [1.968, 5.44, 21.268], [3.85, 7.006, 18.695], [5.381, 0.388, 19.142], [5.471, 4.0, 22.802], [5.62, 8.189, 18.729], [2.004, 0.887, 19.044], [5.466, 6.806, 22.73], [0.22, 1.605, 20.796], [7.218, 2.851, 22.38], [1.963, 6.068, 18.925], [-0.077, 0.573, 16.884], [8.967, 9.244, 22.789], [0.135, 6.01, 10.991], [8.96, 4.222, 17.475], [8.97, 0.19, 21.272], [-0.15, 5.783, 16.935], [7.217, 6.847, 20.775], [2.006, 4.686, 16.638], [0.602, 8.044, 11.237], [8.985, 6.341, 10.068], [6.704, 8.08, 14.136], [4.084, 2.324, 14.964], [3.6, 2.284, 12.761], [5.854, 1.154, 14.486], [2.793, 9.421, 14.955], [9.025, 0.325, 19.118], [7.0, 7.842, 10.08], [1.74, 9.822, 16.731], [8.96, 2.807, 18.925], [2.068, 5.326, 13.712], [1.916, 6.404, 15.431], [2.542, 3.5, 11.846], [9.61, 6.361, 14.92], [0.473, 8.532, 17.493]]}, "notes_on_the_results": {"known_limit": "Where our DFT code holds a lanthanide's 4f shell in the core, it uses pslibrary's PAW files with an added f projector. That projector was set by agreement with VASP, so a repeat in VASP isn't wholly independent. "}, "run_times": ["melt and quench of 2 cells with the learned potential PET-MAD, 64 runs (160 atoms): 2,082 to 7,195 s each on 4 vCPUs (AMD EPYC, Intel Xeon).", "r²SCAN relaxation in our DFT code, 128 runs (160 atoms): 103 to 866 s each on 16 vCPUs (AMD EPYC, Intel Xeon).", "HSE06 single point in our DFT code, 4 runs (160 atoms): 633 to 886 s each on 16 vCPUs (AMD EPYC, Intel Xeon)."]}